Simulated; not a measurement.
{"formula": "Cu2F3", "space_group": "Imm2", "property": "magnetocrystalline anisotropy and orbital moments", "method": {"name": "r²SCAN with spin–orbit coupling, by second variation with a local stand-in for r²SCAN's exchange–correlation kernel in the spins' response", "program": "dft", "known_error": "On 20 ferromagnetic metals in our tests, given their measured structures and orders, it had the measured easy direction for 15 and the anisotropy constant within a factor of two for 10, but another order can reverse its sign."}, "notes": ["These values belong to the calculated collinear order, which may well not be the real one, and another order would have others.", "The finest k-mesh has 4,608 points, with 47 empty bands and a smearing of 0.1 eV.", "An element's sites are numbered as they come in the structure.", "The remaining notes are on the crystal's structure and ground state.", "r²SCAN+U can choose the wrong magnetic order, or give one to a crystal that really has none."], "caution": "The crystal's structure or ground state is in some doubt; see the notes after the results.", "values": {"anisotropy_constant_MJ_per_m3": null}, "structure": {"cell": {"a": 4.037, "b": 9.547, "c": 3.177}, "sites": [["Cu", "4d", 0, 0.1537, 0], ["F", "2a", 0, 0, 0.4216], ["F", "4d", 0, 0.3102, 0.5742]], "relaxed_in": "r²SCAN+U (U = 3 eV on Cu)", "starting_structure": "a calculated one from the Open Quantum Materials Database"}, "ground_state": {"method": "r²SCAN+U", "program": "dft", "energy_above_hull_meV_per_atom": 147, "magnetic_order": "ferromagnetic", "kind_of_order_is_decided_in_this_method": false}, "notes_on_the_results": {"notes": ["None of the figures below is given as a value, since it is an oxide or a halide that comes out as a metal, which is often false and then spoils the anisotropy.", "Spin–orbit coupling is added to the collinear state by second variation. In r²SCAN the spin moments within atomic spheres are Cu 0.42, F1 0.05, F2 0.06 μB. This calculation leaves out the U, so its moments and gap differ from the ground state's. The net spin moment gives μ₀M = 0.19 T.", "The easiest direction comes out as a. Spins along c cost 0.207 meV per magnetic atom more, and along b, the hardest, 0.208. The barrier between the first two is K = 1.08 MJ/m³, to within about 0.05 from the k-points and their smearing.", "Orbital moments within atomic spheres, in second variation, with the spins along a and then along c, and positive where parallel to the atom's spin: Cu 0.037 and 0.057; F1 −0.002 and −0.001; F2 −0.001 and −0.002 μB.", "The remaining notes are on the crystal's structure and ground state.", "Another structure of this formula, one built by analogy with a form of Ag₂F₃, in space group C2/c, lies 22 meV per atom below the crystal.", "The lowest calculated mixture of competing phases rests on the fitted energy of Cu, with which that metal's compounds are usually off by 0.1 eV for each of its atoms, and seldom by over 0.3. Alloys and other metal-rich compounds of Cu are left out in r²SCAN+U, and one of them might lower the mixture.", "The magnetic order is undecided, since the lowest states are too close to rank with confidence.", "The crystal comes out as a metal with its U, which suits insulators: a U favours moments, and an order of charges or orbitals that would open a gap can be missed."]}, "run_times": {"this_property": ["r²SCAN single point with force-theorem magnetic anisotropy (5 atoms, 576 k-points, spin-polarised): 64 s on 4 vCPUs (AMD EPYC).", "r²SCAN single point with force-theorem magnetic anisotropy (5 atoms, 576 k-points, 4,608-point k-mesh for the non-self-consistent bands, spin-polarised): 58 s on 16 vCPUs (AMD EPYC).", "pymatgen, Ewald sums of magnetic dipoles: 2 s on 4 vCPUs (Intel Xeon).", "Together these used 20 vCPU-minutes."]}}